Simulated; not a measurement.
{"formula": "MnB2", "space_group": "P6/mmm", "property": "phonon spectrum", "method": {"name": "harmonic phonons by finite displacements in r²SCAN", "program": "The DFT code for the forces and phonopy 4.13 for the interpolation, with our own scripts for the force constants and sums", "known_error": "In our tests on crystals that r²SCAN makes magnetic metals, the highest optical frequency at Γ, without any longitudinal shift, was typically 4% from the measured one and at worst 19% (12 crystals), but it gave a stable ferromagnet (hcp Co) a large imaginary mode in two programs."}, "notes": ["The force constants are from frozen waves at 12 distinct wavevectors, on a superlattice that is at least 12 Å across.", "The electrons are smeared by 0.15 eV, which weakens any anomaly that comes from the Fermi surface.", "The sums over the modes are given whether or not the crystal survives to each temperature, and leave out anharmonicity, thermal expansion, the electrons' part and the spins' part.", "The k-points can move a metal's low modes far: in our tests a denser mesh raised one by half in one metal, and made a large imaginary one real in another.", "An instability that the Fermi surface causes between the calculated wavevectors could be missed, as could a weak one to a uniform strain.", "The Debye temperature is that of a Debye spectrum with the same mean frequency, and can lie far from the usual one, which rests on the sound waves.", "The dispersion's lines are in the reciprocal axes of the conventional cell, and run from Γ up to the wave that doubles the primitive cell. A point with * is interpolated, which is least sure for the lowest branches, and can make a real mode imaginary.", "The remaining notes are on the crystal's structure and ground state.", "r²SCAN can give a metal moments that are too large, or that the real one lacks, and can choose the wrong order."], "values": {"has_imaginary_modes": false, "highest_frequency_cm-1": 904, "optical_frequencies_at_gamma_cm-1": [378, 378, 478, 519, 876, 876], "frequencies_at_zone_boundary_cm-1": {"A": [171, 171, 196, 355, 355, 489, 538, 904, 904], "M": [187, 199, 240, 443, 452, 506, 776, 812, 873], "L": [202, 212, 219, 486, 502, 537, 757, 829, 855]}, "dispersion_cm-1": {"(ζ, 0, 0)": {"ζ = 0": [0, 0, 0, 378, 378, 478, 519, 876, 876], "ζ = 1/8*": [79, 94, 144, 388, 423, 468, 522, 874, 890], "ζ = 1/4": [144, 158, 214, 413, 450, 524, 547, 871, 902], "ζ = 3/8*": [183, 186, 235, 436, 446, 516, 681, 872, 873], "ζ = 1/2": [187, 199, 240, 443, 452, 506, 776, 812, 873]}, "(ζ, ζ, 0)": {"ζ = 0": [0, 0, 0, 378, 378, 478, 519, 876, 876], "ζ = 1/6*": [161, 180, 219, 448, 456, 523, 565, 876, 893], "ζ = 1/4": [199, 205, 227, 460, 512, 545, 672, 832, 885], "ζ = 1/3*": [209, 218, 218, 490, 490, 602, 744, 744, 890], "ζ = 1/2": [187, 199, 240, 443, 452, 506, 776, 812, 873]}, "(0, 0, ζ)": {"ζ = 0": [0, 0, 0, 378, 378, 478, 519, 876, 876], "ζ = 1/8*": [64, 64, 106, 376, 376, 480, 530, 881, 881], "ζ = 1/4": [119, 119, 178, 370, 370, 484, 544, 892, 892], "ζ = 3/8*": [157, 157, 199, 360, 360, 487, 543, 901, 901], "ζ = 1/2": [171, 171, 196, 355, 355, 489, 538, 904, 904]}}, "density_of_states": {"bin_width_cm-1": 50, "percent_of_modes": [0, 0, 2, 12, 19, 0, 0, 1, 4, 15, 15, 2, 2, 2, 3, 2, 4, 17, 0]}, "mean_frequency_cm-1": 492, "mean_frequency_by_element_cm-1": {"Mn": 210, "B": 633}, "debye_temperature_of_the_mean_frequency_K": 945, "widest_gap_cm-1": 115, "branch_groups": [{"branches": 3, "range_cm-1": [0, 240], "kinetic_energy_percent": {"Mn": 96}}, {"branches": 6, "range_cm-1": [355, 904], "kinetic_energy_percent": {"B": 98}}], "zero_point_energy_meV_per_atom": 91.6, "vibrational_free_energy_meV_per_atom": {"50 K": 92, "100 K": 91, "200 K": 86, "298 K": 75, "600 K": 12, "1000 K": -124}, "vibrational_entropy_J_per_K_mol_atoms": {"50 K": 0.3, "100 K": 2.2, "200 K": 7.6, "298 K": 13.1, "600 K": 26.5, "1000 K": 38.2}, "isochoric_heat_capacity_J_per_K_mol_atoms": {"50 K": 1.1, "100 K": 4.9, "200 K": 11.4, "298 K": 15.9, "600 K": 21.8, "1000 K": 23.7}, "isochoric_specific_heat_at_298_K_J_per_g_K": 0.623, "mean_on_site_force_constant_N_per_m": {"Mn": 157, "B": 278}, "rms_displacement_along_one_axis_at_298_K_Å": {"Mn": 0.062, "B": 0.061}, "rms_displacement_along_one_axis_at_0_K_Å": {"Mn": 0.039, "B": 0.053}, "rms_displacement_by_axis_at_298_K_Å": {"Mn": {"c": 0.062, "perpendicular to c": 0.061}, "B": {"c": 0.069, "perpendicular to c": 0.057}}}, "measured": ["Measured: Debye temperature 632 K (calorimetric, low-temperature specific heat).", "Measured: heat capacity 53.6 J/(mol K) (hexagonal, 298.15 K).", "Measured: standard entropy 34.5 J/(mol K) (hexagonal, 298.15 K).", "Measured: standard entropy 11.5 J/(K·mol of atoms) (298 K)."], "structure": {"cell": {"a": 3.005, "c": 3.02}, "sites": [["Mn", "1a", 0, 0, 0], ["B", "2d", "1/3", "2/3", 0.5]], "relaxed_in": "r²SCAN", "starting_structure": "a measured one from the Crystallography Open Database"}, "ground_state": {"method": "r²SCAN", "program": "dft", "energy_above_hull_meV_per_atom": 3, "magnetic_order": "antiferromagnetic"}, "notes_on_the_results": {"notes": ["The zone's boundary is listed only where a wave doubles the cell. The softest mode there has 100% of its kinetic energy on Mn, and moves the atoms mostly perpendicular to c. Mn moves furthest.", "The forces are those of its calculated antiferromagnetic order at 0 K."]}, "run_times": {"this_property": ["r²SCAN single point (6 atoms, 4,000 k-points, spin-polarised): 14 s on 4 vCPUs (AMD EPYC).", "r²SCAN single point, 26 runs (spin-polarised): from 17 s (6 atoms, 4,000 k-points) to 1.7 min (24 atoms, 1,000 k-points) on 16 vCPUs (AMD EPYC), summing to 27 min.", "phonopy, phonon spectrum and thermal properties from given force constants (3 atoms): 3 s on 4 vCPUs (AMD EPYC).", "phonopy, phonon density of states from given force constants (3 atoms): 3 s on 4 vCPUs (AMD EPYC).", "phonopy, phonon dispersion from given force constants (3 atoms): 2 s on 4 vCPUs (AMD EPYC).", "Together these used 7.3 vCPU-hours."]}}